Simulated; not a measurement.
{"fragment": "Ru(CO)4", "formula": "RuC4O4", "face": "RuAl(110)", "about": "Part of a network of reactions for the thermal atomic layer deposition of RuAl on itself. The slab was cut from the crystal at rev-vdW-DF2's lattice (a = 2.993 Å), and is 6.3 Å thick, with its lowest 50% of atoms held and Al and Ru outermost. In rev-vdW-DF2 its surface energy is 42% above that of the lowest face that was tried, (100), at chemical potentials midway between those of the film's equilibria with its two neighbouring solids. In rev-vdW-DF2's tests of this slab with Cl, CO and an adatom, a finer k-mesh than the energies' moved an energy of adsorption by up to 0.007 eV (0.4%), a wider cell (where the site was the same) by 0.01 eV (0.6%), and more held layers by 0.05 eV (2.7%), where the percentages are of those energies' mean size. The clean slab has no moment in rev-vdW-DF2, but r²SCAN+rVV10 has a magnetic state that is 1 meV an atom lower, which isn't used.", "method": "Plane-wave PAW DFT. rev-vdW-DF2 made the structures and vibrations, from starts that learned potentials proposed, and r²SCAN+rVV10, optB88-vdW and RPBE are single points on those structures. optB88-vdW is close kin to rev-vdW-DF2, so their agreement shows little, and RPBE has no dispersion, so it binds large fragments too weakly. A star marks what is adsorbed. Each fragment is alone in its cell on a clean face, where a film that grows is crowded and rough. Energies are electronic, with no zero-point energy unless they say so. The slab is Al32Ru32, with its lowest 32 atoms held, in a cell of 1.01 nm² by 22.5 Å, with a dipole correction. Its k-mesh is 2×2 shifted for structures and 3×3 for energies, which are extrapolated from a Gaussian smearing of 0.2 eV. Each energy had a search for lower electronic states. rev-vdW-DF2's also tested for a magnet, and the other methods have spin only where it found one. Free molecules and solids were relaxed in rev-vdW-DF2 too, in cells and meshes of their own, and each method has one cutoff for them and the slab. Atoms count as bonded within 1.22 times the sum of their covalent radii plus 0.1 Å, and hollows of different stacking aren't told apart. Wavenumbers are with the slab held still, so by the reduced mass the stretch of a bond to one of its atoms is too low, by up to about half where that atom is much the lighter.", "search": "The learned potential PET-MAD relaxed 112 starts, which were made by bringing the free molecule down onto the face, and as that could put its centre on the slab, 72 more that were docked. It then tried 96 changes to the lowest. Another learned potential relaxed 144 more starts. DFT relaxed 5 of the proposed structures.", "known_errors": ["Against 9 binding energies of H, O and small molecules on Ru, Rh and Ir, derived from measurements, the mean absolute error was 0.33 eV (29% of the mean size) in rev-vdW-DF2, 0.49 (43%) in r²SCAN+rVV10, 0.33 (29%) in optB88-vdW and 0.29 (25%) in RPBE. In rev-vdW-DF2, all of them were too strong. RPBE's error is mostly that of NH₃ and two alkanes, which it binds too weakly or not at all. In rev-vdW-DF2, 7 differences between them of over 0.2 eV (0.61 on average) were 25% off, and 100% had the right sign. So rev-vdW-DF2 missed our pass mark (0.2 eV and 25%, with differences under 50% off and 85% right in sign). Trends between faces are barely tested. No measured case had a halogen, a precursor or a large ligand, or was on Mo or a compound.", "In all 26 whole reactions that were checked against tabulated enthalpies (of metal halides, carbonyls and RuO₄), all four methods put the way from the gaseous precursor to the film too far uphill, by a mean 1.6 to 1.9 eV a molecule (47% to 57% of the mean size). Their spread doesn't show this error, and how it's shared among the steps is unknown.", "A random 75 early fragments were searched again, about three times as hard and from another seed. In rev-vdW-DF2 that found a state over 0.1 eV lower (3% of a mean formation energy) in 6 of them, by at most 0.8 eV. The larger ones among them had had about 50 to 65 starts on PET-MAD, where later ones have 112."], "first_starts_that_became_something_else_on_PET-MAD": {"Ru(CO)3* + CO*": 30, "Ru(CO)2* + 2 CO*": 10}, "adsorption_energy_eV": {"reaction": "Ru(CO)4(g) → Ru(CO)4*", "rev-vdW-DF2": -5.31, "r²SCAN+rVV10": -6.19, "optB88-vdW": -4.97, "RPBE": -3.1, "range": "3.09 eV, 63% of their mean size (1.22 eV without RPBE)", "signs": "agree"}, "formation_energy_eV": {"reaction": "Ru(solid) + 4 CH4(g) + 4 H2O(g) → Ru(CO)4* + 12 H2(g)", "rev-vdW-DF2": 3.72, "r²SCAN+rVV10": 4.04, "optB88-vdW": 3.6, "RPBE": 5.75, "range": "2.15 eV, 50% of their mean size (0.44 eV without RPBE)", "signs": "agree"}, "desorption": {"about": "Whole, by detailed balance with an ideal gas, assuming that every collision sticks with no barrier, on 15 sites a nm². It may react sooner. The adsorbate's atoms vibrate harmonically on a rigid slab, with imaginary modes and those under 50 cm⁻¹ raised to that, which understates the entropy of what is loosely bound.", "°C": [200, 300, 400], "rev-vdW-DF2_zero_point_change_on_adsorbing_eV": -0.04, "free_energy_of_adsorption_at_10_Pa_eV": {"rev-vdW-DF2": [-3.72, -3.38, -3.04], "r²SCAN+rVV10": [-4.6, -4.26, -3.93], "optB88-vdW": [-3.39, -3.05, -2.71], "RPBE": [-1.52, -1.18, -0.84]}, "log10_rate_constant_per_s": {"rev-vdW-DF2": [-35.9, -26.0, -19.1], "r²SCAN+rVV10": [-45.3, -33.8, -25.7], "optB88-vdW": [-32.3, -23.1, -16.6], "RPBE": [-12.4, -6.6, -2.6], "range": [32.9, 27.2, 23.1], "range_without_RPBE": [13.0, 10.7, 9.1]}}, "in_rev-vdW-DF2": {"bonded": "Ru to 2 Al and 2 Ru; C to 1 Al and 2 Ru (×3); O to 1 Ru (×2); C to 1 Ru", "bonds_to_the_slab_Å": {"Ru1–Al(s)": [2.54, 2.58], "Ru1–Ru(s)": [2.72, 2.89], "C2–Ru(s)": [2.09, 2.21], "C2–Al(s)": [2.26], "O3–Ru(s)": [2.29], "C4–Ru(s)": [1.97, 2.04], "C4–Al(s)": [2.43], "C6–Ru(s)": [1.86], "C8–Ru(s)": [2.1, 2.22], "C8–Al(s)": [2.32], "O9–Ru(s)": [2.25]}, "own_bonds_Å": {"Ru1–C2": 2.02, "C2–O3": 1.24, "Ru1–O5": 2.21, "C4–O5": 1.24, "C6–O7": 1.19, "Ru1–C8": 2.01, "C8–O9": 1.24}, "bader_charge_e": -2.47, "bader_charges_e": {"Ru1": 0.18, "C2": 0.28, "O3": -1.04, "C4": 0.37, "O5": -1.07, "C6": 0.69, "O7": -1.14, "C8": 0.3, "O9": -1.05}, "work_function_eV": {"clean": 4.91, "with_it": 5.52}, "d_band_centre_of_the_bonded_atoms_when_clean_eV": -0.83, "largest_move_of_a_slab_atom_Å": 0.22, "wavenumbers_cm-1": "104 123 127 141 156 164 169 212 231 259 277 325 350 371 378 383 396 402 404 408 445 469 563 1456 1469 1487 1734", "poses_and_their_eV_above_it_on_the_structures_mesh": [["Ru to 2 Al and 2 Ru; C to 1 Al and 2 Ru (×3); O to 1 Ru (×2); C to 1 Ru", 0.0], ["Ru to 2 Al and 2 Ru; C to 1 Al and 2 Ru (×4); O to 1 Ru (×2)", 0.19], ["Ru to 1 Al and 2 Ru; C to 1 Ru (×4)", 0.27]], "structure_Å": "Ru1 0.00 0.00 1.90; C2 -1.95 -0.36 1.54; O3 -2.83 -0.85 2.27; C4 0.68 -2.41 1.41; O5 0.53 -2.04 2.59; C6 2.75 0.84 1.79; O7 2.14 0.62 2.79; C8 -0.34 1.95 1.56; O9 -0.13 2.97 2.24; Al(s) 0.98 1.13 -0.15; Al(s) -0.81 -1.32 -0.16; Ru(s) 1.77 -1.34 0.05; Ru(s) -1.72 1.21 0.17; Ru(s) -3.36 -1.22 0.08; Ru(s) 0.08 -3.74 0.09; Ru(s) 3.50 1.07 0.11; Ru(s) 0.04 3.55 0.07"}, "notes_on_the_results": {"doubts": ["It has a ligand that touches its Ru only by another atom than the usual C, which is 2.55 Å away.", "It has a ligand that touches its Ru only by another atom than the usual C, which is 2.88 Å away.", "It is 0.19 eV higher in rev-vdW-DF2 in the lowest pose found with no bond past the usual limit."]}, "run_times": ["a search for a fragment's poses with the learned potential PET-MAD (73 atoms): 1,107 s on 16 vCPUs (Intel Xeon).", "relaxations with a learned potential, and not DFT (73 atoms): 21 s on one shared H100.", "rev-vdW-DF2 relaxation of a slab, 6 runs (64 to 73 atoms): 22 to 138 s each on 16 vCPUs (AMD EPYC, Intel Xeon).", "rev-vdW-DF2 single point on a slab, with a search for lower electronic states, 3 runs (64 to 73 atoms): 40 to 566 s each on 16 vCPUs (Intel Xeon).", "r²SCAN+rVV10 single point on a slab, with a search for lower electronic states, 2 runs (64 to 73 atoms): 60 to 117 s each on 16 vCPUs (AMD EPYC, Intel Xeon).", "optB88-vdW single point on a slab, with a search for lower electronic states, 2 runs (64 to 73 atoms): 61 to 126 s each on 16 vCPUs (Intel Xeon).", "RPBE single point on a slab, with a search for lower electronic states, 2 runs (64 to 73 atoms): 20 to 22 s each on 16 vCPUs (AMD EPYC, Intel Xeon).", "rev-vdW-DF2 force constants of an adsorbate by finite differences in the DFT code, 2 runs (73 atoms): 453 to 571 s each on 16 vCPUs (Intel Xeon)."]}